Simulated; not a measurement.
{"formula": "AgV2O6", "space_group": "C2/c", "property": "lattice thermal conductivity", "of": {"temperature_K": 300}, "method": {"name": "harmonic phonons by finite displacements in r²SCAN", "program": "Our DFT code for the forces and phonopy 4.13 for the interpolation, with our own scripts for the force constants and sums", "known_error": "In our tests of r²SCAN, 11 of 136 crystals with a measured structure had an imaginary mode, and in 7 crystals whose lowest mode was at 20i to 73i cm⁻¹, VASP's lay within 9 cm⁻¹ of it."}, "notes": ["Wavevectors q are in the reciprocal axes of the conventional cell.", "The remaining notes are on the crystal's structure and ground state.", "r²SCAN can choose the wrong magnetic order, or give one to a crystal that really has none."], "caution": "Some of these results are doubtful; see the notes after them.", "structure": {"cell": {"a": 10.997, "b": 9.182, "c": 5.803, "beta": 113.76}, "sites": [["Ag", "4e", 0, 0.1055, 0.25], ["V", "8f", 0.212, 0.4111, 0.2328], ["O", "8f", 0.1191, 0.0839, 0.6338], ["O", "8f", 0.1525, 0.4936, 0.9319], ["O", "8f", 0.1607, 0.2426, 0.2067]], "relaxed_in": "r²SCAN", "starting_structure": "a calculated one from the Alexandria database"}, "values": {"conductivity_W_per_m_K": null}, "ground_state": {"method": "r²SCAN", "program": "our DFT code", "energy_above_hull_meV_per_atom": 59, "magnetic_order": "antiferromagnetic"}, "notes_on_the_results": {"notes": ["No conductivity was calculated, since the Boltzmann equation needs every phonon to be real.", "There are imaginary modes at 2 of the 6 wavevectors that were calculated. The lowest calculated mode is 129i cm⁻¹ at the zone-boundary point q = (1, 0, 0). It has 71% of its kinetic energy on O and 27% on V. O moves furthest. So the crystal would distort at 0 K, unless zero-point motion prevents it. Heat can make such a structure stable, which harmonic phonons can't show.", "The remaining notes are on the crystal's structure and ground state.", "Another structure of this formula, one built by analogy with a form of CuV₂O₆, in space group P-1, lies 42 meV per atom below the crystal.", "Without a U, the gap in r²SCAN of a compound with moments on an open d shell can be several times too narrow."]}, "run_times": {"this_property": ["Our DFT code, r²SCAN single point, 125 runs (spin-polarised): from 37 s (18 atoms, 240 k-points) to 8.0 min (36 atoms, 120 k-points) on 16 vCPUs, summing to 6.7 h.", "Our DFT code, PBEsol+U single point, 4 runs (18 atoms, spin-polarised): from 17 s to 30 s (both of those: 36 k-points) on 4 vCPUs (Intel Xeon), summing to 84 s.", "Our DFT code, PBEsol+U single point, 2 runs (18 atoms, spin-polarised): 14 s (144 k-points) and 33 s (192 k-points) on 16 vCPUs.", "Our DFT code, PBEsol+U search for the lowest filling of the orbitals, 2 runs (18 atoms, 12 k-points, spin-polarised, light settings): 19 to 33 s each on 4 vCPUs (Intel Xeon).", "Our DFT code, PBEsol+U relaxation (18 atoms, 75 k-points, spin-polarised, 8 steps): 38 s on 16 vCPUs (Intel Xeon).", "Our DFT code, PBEsol+U single point with band energies, 2 runs (18 atoms, 144 k-points, spin-polarised): 15 s (bands at 33 k-points) and 96 s (bands at 162 k-points) on 16 vCPUs.", "Our DFT code, PBEsol+U DFPT permittivity and Born charges with their ground state (18 atoms, 144 k-points, further k-points of its own for the field's response, spin-polarised): 3.0 min on 16 vCPUs (Intel Xeon).", "phonopy, phonon spectrum and thermal properties from given force constants (18 atoms): 5 s on 4 vCPUs (AMD EPYC).", "phonopy, phonon density of states from given force constants (18 atoms): 2 s on 4 vCPUs (AMD EPYC).", "Together these used 109 vCPU-hours."]}}